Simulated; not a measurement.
{"material": "Ag(111) on OsO₂(110) (rutile structure)", "family": "metal films on metallic oxides", "design": {"metal": "Ag(111)", "substrate": "OsO2(110)"}, "interface": "Ag(111) on OsO₂(110) (rutile structure)", "metal_structure": "fcc", "model": "A clean film on a clean face, at 0 K. It is strained to a common cell with at least six of its atoms to a layer, and never to a smaller one or a multiple of that, even where the two lattices match, so it usually meets the face at many different sites. The work of adhesion is the work to part them, or twice the metal's surface energy if that is less. The contact angle follows from it by the Young–Dupré equation.", "method": "r²SCAN+rVV10 with PAW at 450 eV, in the DFT code. The learned potential PET-MAD searched for the face's reconstruction and the film's placing, and DFT relaxed the lowest that it found, with the ceramic's lower half held and the film's outer layers rigid. There is no dipole correction. Each material's crystal and surface energy, and an insulator's band edges, were calculated once beforehand, and aren't among this design's timed runs.", "check_against_measurements": {"summary": "No measurement of wetting was found for these crystals, so the values are unchecked. On insulating oxides and halides, the same method's changes were 0.73 J/m² off, against 0.84 for predicting none.", "properties": {}}, "caution": "Some of these results are doubtful; see the notes after them.", "work_of_adhesion_J_per_m2": 1.42, "work_to_part_J_per_m2": 1.42, "work_to_part_before_sides_relax_J_per_m2": 1.72, "work_to_part_by_PET_MAD_J_per_m2": 0.79, "given_back_as_sides_relax_J_per_m2": {"film": 0.08, "ceramic": 0.22}, "contact_angle_degrees": 81, "metal_surface_energy_J_per_m2": 1.24, "ceramic_surface_energy_mean_of_both_faces_J_per_m2": 2.04, "first_layer_above_highest_ceramic_atom_angstrom": 1.76, "first_layer_to_nearest_ceramic_atom": {"Ag–O": {"least_angstrom": 2.13, "mean_angstrom": 2.59, "film_atoms": 18, "film_atoms_near_the_least": 9, "near_means_within_angstrom": 0.35}, "Ag–Os": {"least_angstrom": 2.81, "mean_angstrom": 3.2, "film_atoms": 18, "film_atoms_near_the_least": 9, "near_means_within_angstrom": 0.35}}, "in_the_top_angstrom_of_a_cell_of_the_bare_face": "1 O", "area_angstrom2": 120.6, "film_principal_strains": [-0.0031, -0.0659], "angle_as_laid_between_film_shortest_in_plane_bond_and_face_shortest_repeat_degrees": 29.4, "k_mesh": [3, 2, 1], "crystals": ["OsO₂ is indexed in P42/mnm, with a = 4.453 Å, c = 3.190 Å, as DFT relaxed it. It started from the Crystallography Open Database's entry 9007542, which PET-MAD relaxed first."], "structure_relaxed_by_PET_MAD": {"cell_angstrom": [[0.0, -9.571, 0.0], [12.595, -3.19, 0.0], [0.0, 0.0, 28.76]], "elements": ["O", "O", "O", "O", "O", "O", "Os", "Os", "Os", "Os", "Os", "Os", "Os", "Os", "Os", "Os", "Os", "Os", "O", "O", "O", "O", "O", "O", "O", "O", "O", "O", "O", "O", "O", "O", "O", "O", "O", "O", "O", "O", "O", "O", "O", "O", "Os", "Os", "Os", "Os", "Os", "Os", "Os", "Os", "Os", "Os", "Os", "Os", "O", "O", "O", "O", "O", "O", "O", "O", "O", "O", "O", "O", "O", "O", "O", "O", "O", "O", "O", "O", "O", "O", "O", "O", "Os", "Os", "Os", "Os", "Os", "Os", "Os", "Os", "Os", "Os", "Os", "Os", "O", "O", "O", "O", "O", "O", "O", "O", "O", "O", "O", "O", "O", "O", "O", "O", "O", "O", "Ag", "Ag", "Ag", "Ag", "Ag", "Ag", "Ag", "Ag", "Ag", "Ag", "Ag", "Ag", "Ag", "Ag", "Ag", "Ag", "Ag", "Ag", "Ag", "Ag", "Ag", "Ag", "Ag", "Ag", "Ag", "Ag", "Ag", "Ag", "Ag", "Ag", "Ag", "Ag", "Ag", "Ag", "Ag", "Ag", "Ag", "Ag", "Ag", "Ag", "Ag", "Ag", "Ag", "Ag", "Ag", "Ag", "Ag", "Ag", "Ag", "Ag", "Ag", "Ag", "Ag", "Ag", "Ag", "Ag", "Ag", "Ag", "Ag", "Ag", "Ag", "Ag", "Ag", "Ag", "Ag", "Ag", "Ag", "Ag", "Ag", "Ag", "Ag", "Ag"], "positions_angstrom": [[3.146, -9.57, 5.5], [3.146, -6.38, 5.5], [9.443, -9.57, 5.5], [3.146, -3.189, 5.5], [9.443, -6.38, 5.5], [9.443, -3.189, 5.5], [6.294, -9.57, 6.724], [6.294, -6.379, 6.724], [12.592, -9.57, 6.724], [6.294, -3.189, 6.724], [12.592, -6.379, 6.724], [12.592, -12.76, 6.724], [3.145, -7.974, 6.574], [3.145, -4.784, 6.574], [9.443, -7.974, 6.574], [3.145, -1.594, 6.574], [9.443, -4.784, 6.574], [9.443, -11.165, 6.574], [1.191, -7.975, 6.613], [1.191, -4.784, 6.613], [7.489, -7.975, 6.613], [1.191, -1.594, 6.613], [7.489, -4.784, 6.613], [7.489, -11.165, 6.613], [5.1, -7.975, 6.614], [5.1, -4.784, 6.614], [11.398, -7.975, 6.614], [5.1, -1.594, 6.614], [11.398, -4.784, 6.614], [11.398, -11.165, 6.614], [3.147, -9.57, 7.866], [3.147, -6.38, 7.866], [9.444, -9.57, 7.866], [3.147, -3.189, 7.866], [9.444, -6.38, 7.866], [9.444, -3.189, 7.866], [6.297, -9.571, 8.607], [6.297, -6.38, 8.607], [12.595, -9.571, 8.607], [6.297, -3.19, 8.607], [12.595, -6.38, 8.607], [12.595, -12.761, 8.607], [3.149, -9.571, 9.802], [3.149, -6.381, 9.802], [9.447, -9.571, 9.802], [3.149, -3.19, 9.802], [9.447, -6.381, 9.802], [9.447, -3.19, 9.802], [6.298, -7.976, 9.802], [6.298, -4.786, 9.802], [0.0, -4.786, 9.802], [6.298, -1.595, 9.802], [0.0, -1.595, 9.802], [0.0, -7.976, 9.802], [4.356, -7.976, 9.802], [4.356, -4.786, 9.802], [10.654, -7.976, 9.802], [4.356, -1.595, 9.802], [10.654, -4.786, 9.802], [10.654, -11.166, 9.802], [1.941, -7.976, 9.802], [1.941, -4.786, 9.802], [8.239, -7.976, 9.802], [1.941, -1.595, 9.802], [8.239, -4.786, 9.802], [8.239, -11.166, 9.802], [6.293, -9.572, 11.042], [6.297, -6.379, 11.044], [12.598, -9.571, 11.045], [6.305, -3.189, 11.032], [12.602, -6.378, 11.043], [12.593, -12.761, 11.029], [3.159, -9.567, 11.728], [3.152, -6.38, 11.741], [9.451, -9.565, 11.739], [3.146, -3.198, 11.732], [9.449, -6.387, 11.742], [9.448, -3.193, 11.721], [6.298, -9.571, 12.994], [6.299, -6.381, 12.995], [12.594, -9.576, 12.996], [6.296, -3.194, 12.987], [12.593, -6.385, 12.992], [12.594, -12.764, 12.983], [3.155, -7.98, 12.949], [3.14, -4.784, 12.957], [9.447, -7.977, 12.968], [3.148, -1.595, 12.926], [9.445, -4.781, 12.936], [9.444, -11.171, 12.929], [1.206, -7.988, 12.991], [1.202, -4.789, 12.974], [7.506, -7.979, 12.994], [1.204, -1.585, 12.967], [7.501, -4.785, 12.979], [7.5, -11.165, 12.969], [5.094, -7.974, 12.975], [5.09, -4.778, 13.003], [11.387, -7.978, 12.994], [5.092, -1.608, 12.972], [11.391, -4.787, 12.974], [11.39, -11.171, 12.979], [3.177, -9.59, 14.108], [3.138, -6.388, 14.145], [9.441, -9.604, 14.147], [3.115, -3.168, 14.124], [9.456, -6.354, 14.159], [9.443, -3.188, 14.073], [10.933, -10.397, 16.022], [12.322, -12.887, 15.807], [15.078, -13.049, 16.2], [17.927, -13.243, 15.817], [8.058, -10.208, 16.038], [10.987, -15.229, 15.993], [13.707, -15.386, 15.833], [16.561, -15.578, 16.175], [19.304, -15.727, 15.816], [9.522, -12.722, 16.24], [12.345, -17.689, 15.796], [15.104, -17.878, 16.17], [17.98, -18.051, 15.869], [8.105, -15.045, 16.057], [13.654, -10.568, 15.893], [16.535, -10.75, 16.146], [19.276, -20.505, 15.807], [9.522, -17.503, 16.183], [9.607, -9.537, 18.485], [11.014, -12.009, 18.477], [13.784, -12.171, 18.472], [16.618, -12.37, 18.477], [19.389, -12.528, 18.401], [9.62, -14.334, 18.487], [12.413, -14.484, 18.364], [15.193, -14.669, 18.481], [18.006, -14.837, 18.435], [8.186, -11.815, 18.484], [11.025, -16.8, 18.466], [13.794, -16.957, 18.445], [16.623, -17.168, 18.492], [19.407, -17.311, 18.404], [12.408, -9.694, 18.4], [15.194, -19.464, 18.502], [18.019, -19.624, 18.443], [8.194, -16.62, 18.486], [8.28, -8.657, 20.907], [9.68, -11.138, 20.907], [12.479, -11.316, 20.907], [15.278, -11.493, 20.907], [18.077, -11.67, 20.907], [8.28, -13.442, 20.907], [11.08, -13.62, 20.907], [13.878, -13.797, 20.907], [16.678, -13.974, 20.907], [19.476, -14.152, 20.907], [9.68, -15.924, 20.907], [12.479, -16.101, 20.907], [15.278, -16.278, 20.907], [18.077, -16.456, 20.907], [11.08, -18.405, 20.907], [13.878, -18.582, 20.907], [16.678, -18.76, 20.907], [19.476, -18.937, 20.907], [11.08, -10.429, 23.26], [12.479, -12.911, 23.26], [15.278, -13.088, 23.26], [18.077, -13.265, 23.26], [8.28, -10.252, 23.26], [11.08, -15.215, 23.26], [13.878, -15.392, 23.26], [16.678, -15.569, 23.26], [19.476, -15.747, 23.26], [9.68, -12.734, 23.26], [12.479, -17.696, 23.26], [15.278, -17.874, 23.26], [18.077, -18.051, 23.26], [8.28, -15.038, 23.26], [13.878, -10.607, 23.26], [16.678, -10.784, 23.26], [19.476, -20.532, 23.26], [9.68, -17.519, 23.26]]}, "structure_relaxed_by_DFT": {"cell_angstrom": [[0.0, -9.571, 0.0], [12.595, -3.19, 0.0], [0.0, 0.0, 28.76]], "elements": ["O", "O", "O", "O", "O", "O", "Os", "Os", "Os", "Os", "Os", "Os", "Os", "Os", "Os", "Os", "Os", "Os", "O", "O", "O", "O", "O", "O", "O", "O", "O", "O", "O", "O", "O", "O", "O", "O", "O", "O", "O", "O", "O", "O", "O", "O", "Os", "Os", "Os", "Os", "Os", "Os", "Os", "Os", "Os", "Os", "Os", "Os", "O", "O", "O", "O", "O", "O", "O", "O", "O", "O", "O", "O", "O", "O", "O", "O", "O", "O", "O", "O", "O", "O", "O", "O", "Os", "Os", "Os", "Os", "Os", "Os", "Os", "Os", "Os", "Os", "Os", "Os", "O", "O", "O", "O", "O", "O", "O", "O", "O", "O", "O", "O", "O", "O", "O", "O", "O", "O", "Ag", "Ag", "Ag", "Ag", "Ag", "Ag", "Ag", "Ag", "Ag", "Ag", "Ag", "Ag", "Ag", "Ag", "Ag", "Ag", "Ag", "Ag", "Ag", "Ag", "Ag", "Ag", "Ag", "Ag", "Ag", "Ag", "Ag", "Ag", "Ag", "Ag", "Ag", "Ag", "Ag", "Ag", "Ag", "Ag", "Ag", "Ag", "Ag", "Ag", "Ag", "Ag", "Ag", "Ag", "Ag", "Ag", "Ag", "Ag", "Ag", "Ag", "Ag", "Ag", "Ag", "Ag", "Ag", "Ag", "Ag", "Ag", "Ag", "Ag", "Ag", "Ag", "Ag", "Ag", "Ag", "Ag", "Ag", "Ag", "Ag", "Ag", "Ag", "Ag"], "positions_angstrom": [[3.146, -9.57, 5.5], [3.146, -6.38, 5.5], [9.443, -9.57, 5.5], [3.146, -3.189, 5.5], [9.443, -6.38, 5.5], [9.443, -3.189, 5.5], [6.294, -9.57, 6.724], [6.294, -6.379, 6.724], [12.592, -9.57, 6.724], [6.294, -3.189, 6.724], [12.592, -6.379, 6.724], [12.592, -12.76, 6.724], [3.145, -7.974, 6.574], [3.145, -4.784, 6.574], [9.443, -7.974, 6.574], [3.145, -1.594, 6.574], [9.443, -4.784, 6.574], [9.443, -11.165, 6.574], [1.191, -7.975, 6.613], [1.191, -4.784, 6.613], [7.489, -7.975, 6.613], [1.191, -1.594, 6.613], [7.489, -4.784, 6.613], [7.489, -11.165, 6.613], [5.1, -7.975, 6.614], [5.1, -4.784, 6.614], [11.398, -7.975, 6.614], [5.1, -1.594, 6.614], [11.398, -4.784, 6.614], [11.398, -11.165, 6.614], [3.147, -9.57, 7.866], [3.147, -6.38, 7.866], [9.444, -9.57, 7.866], [3.147, -3.189, 7.866], [9.444, -6.38, 7.866], [9.444, -3.189, 7.866], [6.297, -9.571, 8.607], [6.297, -6.38, 8.607], [12.595, -9.571, 8.607], [6.297, -3.19, 8.607], [12.595, -6.38, 8.607], [12.595, -12.761, 8.607], [3.149, -9.571, 9.802], [3.149, -6.381, 9.802], [9.447, -9.571, 9.802], [3.149, -3.19, 9.802], [9.447, -6.381, 9.802], [9.447, -3.19, 9.802], [6.298, -7.976, 9.802], [6.298, -4.786, 9.802], [0.0, -4.786, 9.802], [6.298, -1.595, 9.802], [0.0, -1.595, 9.802], [0.0, -7.976, 9.802], [4.356, -7.976, 9.802], [4.356, -4.786, 9.802], [10.654, -7.976, 9.802], [4.356, -1.595, 9.802], [10.654, -4.786, 9.802], [10.654, -11.166, 9.802], [1.941, -7.976, 9.802], [1.941, -4.786, 9.802], [8.239, -7.976, 9.802], [1.941, -1.595, 9.802], [8.239, -4.786, 9.802], [8.239, -11.166, 9.802], [6.292, -9.571, 11.018], [6.297, -6.384, 11.022], [12.597, -9.568, 11.02], [6.306, -3.188, 11.011], [12.599, -6.383, 11.02], [12.588, -12.764, 11.008], [3.158, -9.567, 11.71], [3.149, -6.38, 11.722], [9.448, -9.564, 11.721], [3.142, -3.197, 11.712], [9.446, -6.387, 11.722], [9.445, -3.193, 11.702], [6.308, -9.572, 12.996], [6.299, -6.379, 13.001], [12.594, -9.574, 12.998], [6.29, -3.194, 12.984], [12.589, -6.38, 13.002], [12.601, -12.759, 12.981], [3.165, -7.978, 12.922], [3.132, -4.785, 12.928], [9.45, -7.976, 12.938], [3.151, -1.595, 12.906], [9.445, -4.784, 12.913], [9.447, -11.169, 12.908], [1.22, -7.983, 12.99], [1.203, -4.786, 12.974], [7.519, -7.976, 12.992], [1.21, -1.584, 12.972], [7.501, -4.784, 12.984], [7.507, -11.166, 12.971], [5.096, -7.976, 12.973], [5.076, -4.78, 13.0], [11.379, -7.978, 12.988], [5.09, -1.605, 12.97], [11.386, -4.784, 12.976], [11.39, -11.17, 12.979], [3.201, -9.592, 14.072], [3.142, -6.387, 14.115], [9.456, -9.608, 14.117], [3.096, -3.165, 14.084], [9.451, -6.347, 14.124], [9.441, -3.188, 14.034], [10.934, -10.399, 15.877], [12.303, -12.894, 15.774], [15.042, -13.051, 16.109], [17.9, -13.249, 15.715], [8.033, -10.203, 15.906], [10.991, -15.243, 15.861], [13.715, -15.389, 15.699], [16.578, -15.587, 16.077], [19.313, -15.737, 15.766], [9.515, -12.722, 16.165], [12.333, -17.684, 15.713], [15.093, -17.88, 16.061], [17.966, -18.061, 15.719], [8.089, -15.048, 15.929], [13.653, -10.572, 15.716], [16.528, -10.759, 16.041], [19.276, -20.517, 15.693], [9.509, -17.506, 16.083], [9.613, -9.553, 18.332], [11.017, -12.011, 18.354], [13.783, -12.174, 18.352], [16.62, -12.379, 18.341], [19.394, -12.53, 18.264], [9.628, -14.351, 18.355], [12.421, -14.493, 18.242], [15.203, -14.682, 18.358], [18.013, -14.843, 18.314], [8.187, -11.82, 18.365], [11.028, -16.81, 18.333], [13.803, -16.962, 18.32], [16.626, -17.183, 18.356], [19.414, -17.319, 18.279], [12.417, -9.698, 18.241], [15.199, -19.476, 18.36], [18.026, -19.628, 18.302], [8.201, -16.626, 18.355], [8.281, -8.649, 20.737], [9.68, -11.131, 20.737], [12.48, -11.308, 20.737], [15.278, -11.485, 20.737], [18.078, -11.662, 20.737], [8.281, -13.435, 20.737], [11.08, -13.612, 20.737], [13.879, -13.789, 20.737], [16.678, -13.966, 20.737], [19.477, -14.144, 20.737], [9.68, -15.916, 20.737], [12.48, -16.093, 20.737], [15.278, -16.271, 20.737], [18.078, -16.448, 20.737], [11.08, -18.397, 20.737], [13.879, -18.575, 20.737], [16.678, -18.752, 20.737], [19.477, -18.929, 20.737], [11.08, -10.422, 23.09], [12.48, -12.903, 23.09], [15.278, -13.08, 23.09], [18.078, -13.257, 23.09], [8.281, -10.244, 23.09], [11.08, -15.207, 23.09], [13.879, -15.384, 23.09], [16.678, -15.562, 23.09], [19.477, -15.739, 23.09], [9.68, -12.726, 23.09], [12.48, -17.688, 23.09], [15.278, -17.866, 23.09], [18.078, -18.043, 23.09], [8.281, -15.03, 23.09], [13.879, -10.599, 23.09], [16.678, -10.776, 23.09], [19.477, -20.524, 23.09], [9.68, -17.511, 23.09]]}, "notes_on_the_results": {"known_limit": "The work to part is the strained film's, while the metal's surface energy is the unstrained one. The contact angle, the cap on the work of adhesion and any interface energy therefore mix the two, and may be biased where the strain changes the film's area by over 5%, as it does in this cell. The size of that bias wasn't calculated. There is no Hubbard U, and no spin unless the metal is a magnet, so the oxide's metal ions at the cut face may be poorly described. "}, "run_times": ["search of a film's placings with PET-MAD (180 atoms): 82 s on 16 vCPUs (AMD EPYC).", "r²SCAN+rVV10 relaxation of a slab, 5 runs (72 to 180 atoms): 63 to 518 s each on 16 vCPUs (AMD EPYC, Intel Xeon)."]}